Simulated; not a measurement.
{"material": "amorphous In₅₇Ge₂₂Sn₁₃Si₈ oxide", "nominal_atomic_percent": {"Ge": 8.1, "In": 20.99, "O": 63.17, "Si": 2.95, "Sn": 4.79}, "how_its_cells_were_made": "The learned potential PET-MAD-S 1.6 cooled 6 melts of about 101 atoms (starting temperature 3100 to 3800 K) at 69 to 84 K/ps, with its pressure corrected to DFT's, to 45% of their starting temperature, and then to 300 K in a few ps. VASP, in r²SCAN+rVV10 without spin, then relaxed each glass's atoms and volume at 0 K. Springs kept the hot anions from pairing. So fast a quench leaves more disorder than a real glass has, and the composition may really crystallise or unmix.", "cell": "Number 6 of 6. One cell's values scatter about the glass's.", "atoms_in_the_cell": {"Ge": 8, "In": 22, "O": 65, "Si": 3, "Sn": 5}, "structure": {"method": "A learned potential's quench, last relaxed in r²SCAN+rVV10 by our DFT code.", "cubic_cell_side_angstrom": 11.044, "positions_angstrom": {"Ge": [[9.09, 0.48, 6.2], [10.48, 6.35, 7.38], [10.12, 10.07, 0.31], [10.88, 2.3, 10.85], [6.76, 2.07, 7.32], [6.79, 1.35, 2.28], [6.01, 5.01, 5.73], [4.29, 7.91, 10.08]], "In": [[9.95, 1.74, 3.37], [10.33, 6.81, 1.46], [10.75, 3.33, 6.42], [5.3, 10.53, 8.47], [6.51, 9.7, 0.49], [8.78, 6.57, 4.24], [0.28, 0.14, 8.15], [3.05, 6.65, 1.47], [3.44, 1.8, 3.26], [6.35, 10.27, 5.05], [1.17, 7.1, 4.29], [4.94, 4.03, 9.56], [0.82, 4.08, 2.99], [8.29, 9.07, 8.52], [5.58, 4.38, 2.86], [3.3, 0.81, 6.18], [3.54, 9.62, 3.51], [5.96, 7.62, 3.19], [0.86, 8.16, 9.58], [9.01, 9.54, 3.18], [2.12, 2.83, 8.72], [7.86, 5.38, 8.18]], "O": [[10.32, 9.85, 9.56], [2.2, 7.62, 6.02], [5.26, 1.05, 7.15], [9.43, 10.08, 7.09], [10.53, 3.03, 1.51], [4.58, 7.09, 8.6], [4.49, 0.26, 4.47], [3.56, 2.62, 10.4], [2.15, 10.19, 5.41], [6.8, 4.58, 1.18], [5.01, 8.54, 4.89], [4.54, 6.11, 2.86], [1.44, 4.06, 7.12], [9.09, 7.17, 8.13], [10.31, 7.86, 3.33], [5.12, 7.16, 0.39], [7.61, 7.24, 2.0], [7.22, 10.7, 9.45], [2.69, 2.47, 5.1], [8.13, 2.49, 2.53], [6.77, 6.4, 6.67], [1.25, 9.33, 7.85], [1.21, 3.68, 10.68], [9.7, 4.72, 7.52], [1.92, 5.12, 4.48], [6.36, 2.44, 9.11], [2.63, 7.8, 10.66], [3.9, 3.7, 7.77], [2.39, 8.08, 2.91], [3.54, 5.0, 0.1], [1.11, 5.86, 1.91], [9.56, 0.04, 4.47], [7.43, 1.03, 5.77], [0.97, 1.56, 3.08], [4.72, 9.64, 10.19], [7.69, 8.5, 4.43], [1.17, 1.14, 0.36], [9.64, 0.81, 11.02], [2.68, 3.34, 1.96], [8.41, 1.61, 7.92], [8.6, 9.67, 1.13], [5.34, 2.31, 2.52], [3.81, 9.36, 7.25], [9.02, 3.13, 10.5], [10.42, 3.42, 4.43], [4.43, 5.91, 6.05], [5.26, 9.31, 2.17], [0.09, 2.04, 9.08], [6.89, 3.8, 6.81], [2.76, 0.05, 2.17], [10.97, 10.55, 1.9], [6.54, 5.31, 9.67], [10.46, 6.54, 5.63], [7.29, 8.17, 10.18], [9.56, 5.24, 2.74], [0.77, 6.5, 8.44], [10.65, 1.29, 6.45], [4.97, 3.8, 4.87], [7.17, 10.99, 3.2], [10.98, 8.42, 0.38], [6.74, 0.89, 0.59], [9.05, 5.8, 0.08], [6.47, 9.26, 7.15], [2.3, 0.9, 7.95], [6.96, 5.44, 4.25]], "Si": [[2.29, 9.09, 6.61], [1.23, 0.52, 1.85], [2.7, 3.63, 0.35]], "Sn": [[3.09, 4.32, 5.92], [7.08, 6.48, 0.22], [5.1, 7.72, 6.77], [7.95, 1.47, 9.99], [8.76, 4.1, 1.26]]}}, "density": {"method": "The volume that VASP's r²SCAN+rVV10 gave after the learned potential's quench.", "known_error": "It was 4% from the measured density (root mean square) in 45 oxide glasses and dense films.", "g_per_cm3": 5.95}, "thermal_conductivity": {"method": "Calculated by the harmonic theory of Allen and Feldman, in r²SCAN+rVV10 without spin, by our plane-wave PAW DFT code. That relaxed the cell's atoms again at its volume, to 0.003 eV/Å, and found its force constants by perturbation theory, at 500 eV and Γ. They were interpolated to 4×4×4 wavevectors, with the long-ranged forces of the Born charges. A mode's diffusivity sums its couplings to the others by the heat flux, and we gave that sum's delta function a Gaussian's standard deviation of 1.1 meV, which is four spacings of the lower half of the modes. The modes have Bose–Einstein statistics, and the structure is frozen at every temperature. Anharmonicity, the long free paths of sound waves, any electrons' heat and a film's interfaces are left out.", "known_error": "It usually reads low, and it failed its check on films. For about 55 bulk oxide glasses at room temperature, it gave a median 0.8 of the measured value, and 0.65 to 1.1 for eight in ten. About a quarter of those were measured as diffusivities, which we multiplied by our own heat capacities. For 19 oxide and nitride films the median was 0.8 too, but that range was 0.5 to 1.6, and it predicted the changes between one laboratory's films no better than assuming none. In–Zn and In–Ga–Zn oxides read 0.45 to 0.75, and no oxide of Hf or Zr could be checked. Other temperatures are nearly unchecked, and the cold values can be much lower still, as Si₃N₄'s was at 100 K.", "at_300_k_w_per_m_k": 0.665, "along_x_y_and_z_at_300_k_w_per_m_k": [0.633, 0.694, 0.67], "by_temperature_w_per_m_k": {"100 K": 0.376, "150 K": 0.491, "200 K": 0.571, "250 K": 0.626, "300 K": 0.665, "400 K": 0.714, "500 K": 0.74, "600 K": 0.756}}, "dielectric_response": {"method": "Perturbation theory in r²SCAN+rVV10 by our DFT code, on a shifted 2×2×2 mesh, with the ions' part from the harmonic modes at Γ. One soft mode can dominate that part in a cell.", "known_error": "These weren't themselves checked against measurements. In 356 oxide cells both constants were a median 2% above those of a method in VASP, whose static constant erred by about 25% against measured oxides. That one was 1.6 to 1.8 times too high for five of nine films with much La or Zr, and only 0.4 to 0.6 of the four highest measured constants, those of Nb₂O₅, SrTa₂O₆, LaLuO₃ and a bismuth borate.", "electronic_dielectric_constant": 3.87, "static_dielectric_constant": 12.8, "mean_born_charges_e": {"Ge": 3.53, "In": 3.27, "O": -2.0, "Si": 3.17, "Sn": 4.05}}, "run_times": ["r²SCAN+rVV10 relaxation, perturbation theory with a field and Allen–Feldman sums in our DFT code (103 atoms): 595 s on 16 vCPUs (AMD EPYC)."]}